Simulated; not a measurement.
{"formula": "Cu2Au2Bi", "space_group": "P4/mbm", "property": "plasma frequency and Fermi velocity", "method": {"name": "r²SCAN", "program": "The DFT code and BoltzTraP2 26.3.1", "known_error": "In our tests on 28 metals, its plasma frequencies missed the measured ones by 13% in the median and were mostly too high, most of all in the magnets Fe and FeSn, at 1.7 and 2.6 times the measured."}, "notes": ["BoltzTraP2 interpolated the bands from 315 irreducible k-points. The sums over the Fermi surface are at 300 K, without spin–orbit coupling. The plasma frequency is Drude's, unscreened. All electrons are taken to have one mean free path λ, which isn't calculated. Correlations that make electrons heavier are left out."], "structure": {"cell": {"a": 7.453, "c": 3.136}, "sites": [["Cu", "4g", 0.1247, 0.6247, 0], ["Au", "4h", 0.336, 0.836, 0.5], ["Bi", "2a", 0, 0, 0]], "relaxed_in": "r²SCAN", "starting_structure": "a calculated one from the Alexandria database"}, "values": {"plasma_frequency_eV": 6.49, "rms_fermi_velocity_1e5_m_per_s": 10.2, "resistivity_times_mean_free_path_1e-16_ohm_m2": 12.5, "lowest_plasma_frequency_eV": 6.18, "highest_plasma_frequency_eV": 6.63, "resistivity_times_mean_free_path_along_best_axis_1e-16_ohm_m2": 12.4, "resistivity_times_mean_free_path_along_worst_axis_1e-16_ohm_m2": 12.8}, "ground_state": {"method": "r²SCAN", "program": "dft", "energy_above_hull_meV_per_atom": 126, "magnetic_order": "none"}, "notes_on_the_results": {"notes": ["The plasma frequency is 6.63 eV in the ab plane and 6.18 along c, with a root mean square of 6.49. On their own k-mesh, these sums have 0.27 states per eV and atom at the Fermi level.", "The resistivity times λ is 12.4 × 10⁻¹⁶ Ω m² in the ab plane and 12.8 along c, with a harmonic mean of 12.5."]}, "run_times": {"this_property": ["r²SCAN single point with band energies (10 atoms, 252 k-points, bands at 60 k-points): 32 s on 4 vCPUs (Intel Xeon).", "r²SCAN single point with band energies, 4 runs (10 atoms, 252 k-points): from 6 s (bands at 130 k-points) to 28 s (bands at 315 k-points) on 16 vCPUs, summing to 62 s.", "BoltzTraP2, band interpolation and Boltzmann transport, 3 runs (10 atoms): from 12 s (5 bands, 60 irreducible k-points) to 17 s (6 bands, 315 irreducible k-points) on 4 vCPUs (AMD EPYC), summing to 42 s.", "Together these used 21 vCPU-minutes."]}}